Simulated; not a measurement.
{"series": "Guests making the same hops into vacancies of amorphous Ti₃₈B₂₅N₃₇, in which only the guest changes", "guest": "Zr", "host": "amorphous Ti₃₈B₂₅N₃₇", "what": "One Zr atom on a site of Ti, hopping into a vacancy of that site's element beside it. A real glass needn't diffuse by vacancies, which can close up, above all when it's warm.", "method": "Plane-wave PAW DFT in our DFT code, in neutral cells at the host's own lattice, with a Gaussian smearing of 0.1 eV and no vibrational terms. r²SCAN relaxed the atoms to about 0.025 eV/Å, and ran climbing-image elastic bands to 0.06, at the one k-point (¼, ¼, ¼) and without the program's default test that a top has only one unstable direction. Its energies are single points with a search for lower electronic states, on a shifted 2×2×2 mesh, with a smooth cutoff centred on 510 eV, and are extrapolated to no smearing. PBEsol and RPBE have the same structures, scaled to the host's volume in that functional, with no relaxation or search of their own, so a very low barrier can come out negative. They start from r²SCAN's state, or for a foreign guest from V to Ni afresh, with a moment on it.", "search": "The learned potential PET-MAD-S 1.6 tried 24 random vacancies, each with up to three of its nearest like atoms. 24 stayed open at both ends of a hop with a barrier, and each took its easiest such hop. r²SCAN ran 12 of them for the host's own atom, and these are among those that it confirmed. So they aren't a fair sample of all its sites, and probably favour that atom over a guest. A guest starts from that atom's band. The potential also relaxed three bowed paths for it, and r²SCAN ran the lowest that went another way, if that was about as low. Other neighbours' hops, and the vacancy's way back round the guest, weren't tried.", "definitions": "The substitution energy is that of exchanging a host atom for the guest, with both elements as reservoirs. It and the binding count from any lower state to which the host relaxed once its atom was put back (host_settled_by_eV). A vacancy's formation energy is against its own element too. The binding is positive where the guest makes the vacancy cheaper to form. The barrier is the path's top over its start. The activation over the host's own atom is the guest's barrier, less that atom's on the same hop and less the binding. An element's reference is its crystal, relaxed in each functional: hexagonal close-packed Zr; hexagonal close-packed Ti. A rate is (kT/h) exp(−barrier/kT), with that prefactor assumed, for a guest that is already at the start. It ignores the hop back, and so is no rate of diffusion. Neighbours lie within 0.45 Å of the sum of the two covalent radii. Charges and volumes are Bader's, and are null where the program warned of unstable basins at or beside the guest, and for Be, whose charges proved erratic. Moments are Hirshfeld's, and in a host that is otherwise no magnet a small one on the cell alone may be an artefact. atoms_near lists those within 3.6 Å of the guest, by their x, y and z from it in Å. band is at the one k-point, and gives each image's distance of the guest from its start in Å, and its energy in eV. Of the other bands, an unfinished one was usually stopped as too high, so its top is no saddle, and one to no well ends under 0.05 eV below its top. band's_warnings are the program's own codes. estimated_change_at_a_relaxed_volume_eV comes from the pressures and the bulk modulus, and isn't included in any value.", "lab_check": "This sort of host hasn't been checked. In metallic glasses, changes between guests in the main method's mean activation over the host's own atom missed those in measured activation energies of diffusion by 105% of their size.", "known_errors": "Sites differ, and one guest's barriers in one host scatter by a median 60% of their mean. A missed path leaves a barrier too high. Twice as many bowed paths from another seed moved 48 barriers by a mean of 0.000 eV (0.0% of their mean size). Going from the one k-point to the mesh moved 1309 barriers of voids and vacancies by a mean of 0.05 eV (5% of their mean size), and a 3×3×3 mesh then moved 16 voids' barriers by a mean of 0.02 eV (1% of their mean size). VASP's r²SCAN, on the same structures, differed from 23 barriers by a mean of 0.005 eV (0.5% of their mean size). The test of a top's order left 13 voids' barriers unchanged, 12 of them in metallic glasses. Three more, in trial cells of nitrides, gave no comparison, as the repeat found a lower start. No larger cell was tried.", "the_host": {"cells": "3 periodic cells with no surface, chosen from four or five for a low energy and no strong Bragg peak, though so small a cell can be partly ordered or demixed. Learned potentials quenched them from the melt (NEP89, under 1 GPa, at about 7 and 8 K/ps; PET-MAD-S 1.6 at about 300 K/ps), with springs to keep hot anions from pairing. The learned PET-MAD-S 1.6 annealed each briefly and kept whichever of 400 or more local disturbances, swaps of unlike atoms among them, lowered it, and r²SCAN relaxed it to about zero stress. Such a glass can still settle further, and a deposited film can be more porous, less pure or crystalline.", "atoms_in_a_cell": {"B": 30, "N": 45, "Ti": 45}, "in_r²SCAN_without_spin": {"density_g_cm3": 4.27, "one_cell's_rough_bulk_modulus_GPa": 180, "states_at_the_Fermi_level_per_eV_and_atom": 0.31, "mean_Bader_charges_e": {"B": 0.27, "N": -1.88, "Ti": 1.7}}}, "over_the_hops": {"on_Ti_sites": {"substitution_energy_eV": {"count": 4, "mean": {"r²SCAN": 0.4, "PBEsol": 0.35, "RPBE": 0.32}, "r²SCAN's_range": [-0.01, 1.02], "r²SCAN's_standard_error": 0.22, "methods'_agreement_beyond_0.05_eV": {"on_each_member's_sign": {"agree": 3, "disagree": 0, "too_close_to_tell": 1}, "on_each_pair's_order": {"agree": 6, "disagree": 0}}}, "binding_to_the_vacancy_eV": {"count": 4, "mean": {"r²SCAN": 0.36, "PBEsol": 0.35, "RPBE": 0.3}, "r²SCAN's_range": [0.29, 0.44], "r²SCAN's_standard_error": 0.03, "methods'_agreement_beyond_0.05_eV": {"on_each_member's_sign": {"agree": 4, "disagree": 0}, "on_each_pair's_order": {"agree": 4, "disagree": 0, "too_close_to_tell": 2}}}, "barrier_eV": {"count": 4, "mean": {"r²SCAN": 0.9, "PBEsol": 0.96, "RPBE": 0.92}, "r²SCAN's_range": [0.23, 1.93], "r²SCAN's_standard_error": 0.38, "methods'_agreement_beyond_0.05_eV": {"on_each_member's_sign": {"agree": 4, "disagree": 0}, "on_each_pair's_order": {"agree": 6, "disagree": 0}}}, "activation_over_the_host's_own_atom_eV": {"count": 4, "mean": {"r²SCAN": -0.66, "PBEsol": -0.63, "RPBE": -0.54}, "r²SCAN's_range": [-1.21, -0.1], "r²SCAN's_standard_error": 0.24, "methods'_agreement_beyond_0.05_eV": {"on_each_member's_sign": {"agree": 3, "disagree": 0, "too_close_to_tell": 1}, "on_each_pair's_order": {"agree": 6, "disagree": 0}}}}}, "hops": [{"hop": 1, "cell": 1, "between_sites_of": "Ti", "barrier_eV": {"r²SCAN": 1.02, "PBEsol": 1.01, "RPBE": 1.02}, "end_over_start_eV": {"r²SCAN": -0.23, "PBEsol": -0.28, "RPBE": -0.11}, "substitution_energy_eV": {"r²SCAN": 0.35, "PBEsol": 0.35, "RPBE": 0.28}, "binding_to_the_vacancy_eV": {"r²SCAN": 0.29, "PBEsol": 0.25, "RPBE": 0.24}, "activation_over_the_host's_own_atom_eV": {"r²SCAN": -0.85, "PBEsol": -0.81, "RPBE": -0.73}, "barrier_of_the_host's_own_atom_eV": {"r²SCAN": 1.59, "PBEsol": 1.57, "RPBE": 1.51}, "vacancy's_formation_energy_with_no_guest_eV": {"PBEsol": 3.95, "RPBE": 3.15}, "log10_of_the_hop's_rate_per_s": {"100 °C": {"r²SCAN": -0.9, "PBEsol": -0.7, "RPBE": -0.8, "spread": 0.2}, "400 °C": {"r²SCAN": 5.5, "PBEsol": 5.6, "RPBE": 5.5, "spread": 0.1}}, "in_r²SCAN": {"with_no_vacancy": {"distance_from_the_site_Å": 0.1, "neighbours": {"B": {"count": 2, "shortest_Å": 2.45, "mean_Å": 2.46}, "N": {"count": 4, "shortest_Å": 2.1, "mean_Å": 2.24}, "Ti": {"count": 10, "shortest_Å": 2.84, "mean_Å": 3.18}}, "charge_e": 1.72, "volume_Å³": 13.1, "moment_μB": 0.0}, "at_the_start": {"neighbours": {"B": {"count": 2, "shortest_Å": 2.43, "mean_Å": 2.43}, "N": {"count": 4, "shortest_Å": 2.13, "mean_Å": 2.23}, "Ti": {"count": 7, "shortest_Å": 2.73, "mean_Å": 3.06}}, "charge_e": 1.87, "volume_Å³": 12.8, "moment_μB": 0.0, "atoms_near": "N -1.41 1.17 1.09; N -1.20 -1.64 0.88; N -0.76 1.65 -1.32; N 1.76 1.42 0.45; B 0.10 -1.06 -2.18; B 2.25 0.11 0.92; Ti 0.16 2.72 0.15; Ti -0.70 -2.77 -0.70; Ti -2.62 -0.38 1.39; Ti -1.82 0.31 -2.38; Ti 2.18 -1.86 -1.06; Ti 1.63 -1.55 2.41; Ti -2.52 2.24 -0.25"}, "at_the_top": {"neighbours": {"B": {"count": 3, "shortest_Å": 2.27, "mean_Å": 2.59}, "N": {"count": 4, "shortest_Å": 2.11, "mean_Å": 2.33}, "Ti": {"count": 9, "shortest_Å": 2.83, "mean_Å": 3.35}}, "charge_e": 2.0, "volume_Å³": 13.4, "moment_μB": 0.0, "atoms_near": "N -1.46 1.17 -0.96; N 1.38 0.94 1.51; B -0.52 -1.76 -1.33; N -1.56 0.66 1.70; N 2.16 -0.99 -0.98; B 1.73 -0.39 1.93; Ti -0.09 2.35 1.57; B -0.54 -0.70 -2.73; Ti -2.50 -0.46 -1.66; N 0.38 0.38 -3.00; Ti 1.71 -2.61 -0.11; Ti -2.73 1.74 0.43; N 2.52 1.75 -1.56; Ti -1.18 -3.25 0.30; N -1.94 -2.29 1.77; Ti 1.51 -1.50 -2.79; Ti 2.68 2.31 0.35; B 0.23 -3.18 -1.65"}, "moving_most_across_the_top": "the guest", "at_the_end": {"neighbours": {"B": {"count": 3, "shortest_Å": 2.39, "mean_Å": 2.63}, "N": {"count": 5, "shortest_Å": 2.11, "mean_Å": 2.22}, "Ti": {"count": 8, "shortest_Å": 2.96, "mean_Å": 3.11}}, "charge_e": 2.13, "volume_Å³": 11.5, "moment_μB": 0.0, "cell's_moment_μB": 0.4}, "jump_Å": 2.38, "neighbours_left_behind": 6, "other_atoms_that_moved_over_1_Å": [], "band": [[0.0, 0.0], [0.1, 0.07], [0.3, 0.13], [0.6, 0.65], [1.2, 1.09], [1.8, 0.63], [2.3, -0.05], [2.4, -0.13]], "moved_with_spin": false, "rise_in_the_cell's_pressure_from_start_to_top_GPa": 0.21, "estimated_change_at_a_relaxed_volume_eV": {"barrier": -0.01}}}, {"hop": 2, "cell": 2, "between_sites_of": "Ti", "barrier_eV": {"r²SCAN": 1.93, "PBEsol": 2.14, "RPBE": 1.92}, "end_over_start_eV": {"r²SCAN": -0.41, "PBEsol": -0.22, "RPBE": -0.15}, "substitution_energy_eV": {"r²SCAN": -0.01, "PBEsol": -0.06, "RPBE": -0.04}, "binding_to_the_vacancy_eV": {"r²SCAN": 0.44, "PBEsol": 0.44, "RPBE": 0.39}, "activation_over_the_host's_own_atom_eV": {"r²SCAN": -0.1, "PBEsol": -0.1, "RPBE": 0.01}, "barrier_of_the_host's_own_atom_eV": {"r²SCAN": 1.58, "PBEsol": 1.79, "RPBE": 1.52}, "vacancy's_formation_energy_with_no_guest_eV": {"r²SCAN": 2.52, "PBEsol": 2.88, "RPBE": 2.03}, "log10_of_the_hop's_rate_per_s": {"100 °C": {"r²SCAN": -13.1, "PBEsol": -16.0, "RPBE": -13.0, "spread": 3.0}, "400 °C": {"r²SCAN": -1.3, "PBEsol": -2.8, "RPBE": -1.2, "spread": 1.6}}, "in_r²SCAN": {"with_no_vacancy": {"distance_from_the_site_Å": 0.1, "neighbours": {"B": {"count": 5, "shortest_Å": 2.38, "mean_Å": 2.6}, "N": {"count": 4, "shortest_Å": 2.1, "mean_Å": 2.18}, "Ti": {"count": 6, "shortest_Å": 3.05, "mean_Å": 3.27}}, "charge_e": 2.07, "volume_Å³": 12.3, "moment_μB": 0.0}, "at_the_start": {"neighbours": {"B": {"count": 5, "shortest_Å": 2.41, "mean_Å": 2.58}, "N": {"count": 5, "shortest_Å": 2.12, "mean_Å": 2.29}, "Ti": {"count": 5, "shortest_Å": 3.21, "mean_Å": 3.32}}, "charge_e": 2.2, "volume_Å³": 12.4, "moment_μB": 0.0, "atoms_near": "N -0.67 0.81 -1.84; N -0.24 -2.01 -0.79; N -1.16 0.21 1.85; N 2.07 -0.13 0.91; B 2.17 1.04 0.02; B 0.61 0.28 -2.35; B -0.31 1.36 2.25; B 2.07 0.61 -1.61; B 1.15 2.43 0.23; N 0.07 2.40 1.26; Ti -1.37 -1.49 -2.49; Ti 1.59 -0.71 2.71; Ti -2.07 -1.46 2.03; Ti 1.61 -1.98 -2.22; N 0.60 -0.73 -3.41; Ti 0.35 2.68 -2.30; N 0.74 1.11 3.31"}, "at_the_top": {"neighbours": {"B": {"count": 4, "shortest_Å": 2.48, "mean_Å": 2.65}, "N": {"count": 4, "shortest_Å": 2.05, "mean_Å": 2.28}, "Ti": {"count": 6, "shortest_Å": 3.27, "mean_Å": 3.55}}, "charge_e": 2.22, "volume_Å³": 13.8, "moment_μB": 0.0, "atoms_near": "N 0.13 0.06 -2.05; N -0.36 -0.54 2.00; N 0.74 1.64 1.20; B 0.53 0.63 2.33; B 1.93 1.59 0.20; B 1.43 -0.56 -2.34; B 2.81 0.09 0.01; N -2.72 0.50 -0.59; N 0.54 -2.86 -0.86; Ti 1.26 1.88 -2.36; Ti -1.17 -2.28 2.11; B 2.89 -0.20 -1.66; N 3.06 -0.98 0.91; B -2.93 -0.19 -1.85; Ti -0.53 -2.37 -2.49; N -2.40 -2.51 0.50; N 2.11 2.74 -0.75; N 1.78 0.43 3.08"}, "moving_most_across_the_top": "the guest", "at_the_end": {"neighbours": {"B": {"count": 4, "shortest_Å": 2.7, "mean_Å": 2.83}, "N": {"count": 6, "shortest_Å": 2.14, "mean_Å": 2.29}, "Ti": {"count": 9, "shortest_Å": 3.08, "mean_Å": 3.48}}, "charge_e": 2.31, "volume_Å³": 11.6, "moment_μB": 0.0}, "jump_Å": 2.58, "neighbours_left_behind": 8, "other_atoms_that_moved_over_1_Å": [], "band": [[0.0, 0.0], [0.1, 0.08], [0.7, 1.11], [1.2, 1.96], [1.9, 0.83], [2.3, 0.11], [2.6, -0.36]], "moved_with_spin": false, "rise_in_the_cell's_pressure_from_start_to_top_GPa": 0.28, "estimated_change_at_a_relaxed_volume_eV": {"barrier": -0.02}}}, {"hop": 3, "cell": 2, "between_sites_of": "Ti", "barrier_eV": {"r²SCAN": 0.42, "PBEsol": 0.4, "RPBE": 0.47}, "end_over_start_eV": {"r²SCAN": -0.7, "PBEsol": -0.71, "RPBE": -0.72}, "substitution_energy_eV": {"r²SCAN": 0.22, "PBEsol": 0.16, "RPBE": 0.17}, "binding_to_the_vacancy_eV": {"r²SCAN": 0.35, "PBEsol": 0.35, "RPBE": 0.3}, "activation_over_the_host's_own_atom_eV": {"r²SCAN": -0.49, "PBEsol": -0.44, "RPBE": -0.41}, "barrier_of_the_host's_own_atom_eV": {"r²SCAN": 0.56, "PBEsol": 0.5, "RPBE": 0.58}, "vacancy's_formation_energy_with_no_guest_eV": {"r²SCAN": 2.94, "PBEsol": 3.47, "RPBE": 2.65}, "log10_of_the_hop's_rate_per_s": {"100 °C": {"r²SCAN": 7.2, "PBEsol": 7.5, "RPBE": 6.6, "spread": 0.9}, "400 °C": {"r²SCAN": 10.0, "PBEsol": 10.1, "RPBE": 9.6, "spread": 0.5}}, "in_r²SCAN": {"with_no_vacancy": {"distance_from_the_site_Å": 0.2, "neighbours": {"B": {"count": 3, "shortest_Å": 2.34, "mean_Å": 2.52}, "N": {"count": 6, "shortest_Å": 2.15, "mean_Å": 2.32}, "Ti": {"count": 9, "shortest_Å": 2.9, "mean_Å": 3.2}}, "charge_e": 1.99, "volume_Å³": 11.3, "moment_μB": 0.0}, "at_the_start": {"neighbours": {"B": {"count": 3, "shortest_Å": 2.44, "mean_Å": 2.53}, "N": {"count": 6, "shortest_Å": 2.06, "mean_Å": 2.33}, "Ti": {"count": 7, "shortest_Å": 2.92, "mean_Å": 3.24}}, "charge_e": 2.17, "volume_Å³": 11.4, "moment_μB": 0.0, "cell's_moment_μB": 0.7, "atoms_near": "N -1.44 -1.29 0.72; N 1.10 0.21 1.85; N 0.35 -0.22 -2.17; N 0.75 2.05 -0.64; N 2.12 -1.15 -0.13; B -0.17 2.37 0.52; B 2.27 -0.39 1.10; B -2.19 -0.19 1.36; N -2.24 1.34 -1.21; Ti 1.43 -1.76 -1.85; Ti -2.81 -0.57 -0.80; Ti 2.26 1.98 1.01; Ti -2.42 1.93 0.73; N 0.20 -3.00 -1.10; Ti 1.62 1.42 -2.40; N -1.94 0.52 2.60; Ti -0.85 2.87 -1.76"}, "at_the_top": {"neighbours": {"B": {"count": 3, "shortest_Å": 2.5, "mean_Å": 2.72}, "N": {"count": 6, "shortest_Å": 2.07, "mean_Å": 2.3}, "Ti": {"count": 6, "shortest_Å": 2.8, "mean_Å": 3.25}}, "charge_e": 2.3, "volume_Å³": 11.7, "moment_μB": 0.0, "atoms_near": "N 0.15 -1.52 -1.39; N -2.00 0.15 0.58; N 2.15 0.16 -0.49; N 0.90 1.52 1.42; N -0.03 1.18 -2.17; B 2.16 1.04 0.71; N 1.27 -1.35 1.98; Ti 1.48 -0.01 -2.38; B 0.93 -2.57 -0.74; B -2.18 1.46 1.05; B 1.35 -2.59 1.12; Ti -2.85 0.98 -1.12; Ti -1.53 -2.63 -1.28; B -1.43 -2.84 0.98; Ti 1.75 0.35 2.85; Ti -2.65 -1.26 1.70; Ti 3.11 -1.28 0.61; B 0.01 -3.46 0.56; N -3.01 -1.13 -1.57"}, "moving_most_across_the_top": "the guest", "at_the_end": {"neighbours": {"B": {"count": 5, "shortest_Å": 2.56, "mean_Å": 2.59}, "N": {"count": 5, "shortest_Å": 2.12, "mean_Å": 2.22}, "Ti": {"count": 7, "shortest_Å": 3.06, "mean_Å": 3.25}}, "charge_e": 2.19, "volume_Å³": 11.3, "moment_μB": 0.0}, "jump_Å": 2.28, "neighbours_left_behind": 10, "other_atoms_that_moved_over_1_Å": [], "band": [[0.0, 0.0], [0.3, 0.11], [0.7, 0.02], [1.0, 0.03], [1.5, 0.4], [1.9, -0.13], [2.2, -0.57], [2.3, -0.69]], "band's_warnings": ["neb_end_point"], "moved_with_spin": false, "rise_in_the_cell's_pressure_from_start_to_top_GPa": -0.12, "estimated_change_at_a_relaxed_volume_eV": {"barrier": 0.0}}}, {"hop": 4, "cell": 3, "between_sites_of": "Ti", "barrier_eV": {"r²SCAN": 0.23, "PBEsol": 0.31, "RPBE": 0.29}, "end_over_start_eV": {"r²SCAN": -1.62, "PBEsol": -1.55, "RPBE": -1.57}, "substitution_energy_eV": {"r²SCAN": 1.02, "PBEsol": 0.96, "RPBE": 0.85}, "binding_to_the_vacancy_eV": {"r²SCAN": 0.38, "PBEsol": 0.35, "RPBE": 0.26}, "activation_over_the_host's_own_atom_eV": {"r²SCAN": -1.21, "PBEsol": -1.15, "RPBE": -1.01}, "barrier_of_the_host's_own_atom_eV": {"r²SCAN": 1.06, "PBEsol": 1.11, "RPBE": 1.04}, "vacancy's_formation_energy_with_no_guest_eV": {"PBEsol": 3.96, "RPBE": 3.14}, "log10_of_the_hop's_rate_per_s": {"100 °C": {"r²SCAN": 9.8, "PBEsol": 8.7, "RPBE": 9.0, "spread": 1.1}, "400 °C": {"r²SCAN": 11.5, "PBEsol": 10.8, "RPBE": 11.0, "spread": 0.7}}, "in_r²SCAN": {"with_no_vacancy": {"distance_from_the_site_Å": 0.1, "neighbours": {"B": {"count": 3, "shortest_Å": 2.46, "mean_Å": 2.49}, "N": {"count": 4, "shortest_Å": 2.08, "mean_Å": 2.13}, "Ti": {"count": 8, "shortest_Å": 2.79, "mean_Å": 3.15}}, "charge_e": 1.83, "volume_Å³": 11.6, "moment_μB": 0.0}, "at_the_start": {"neighbours": {"B": {"count": 3, "shortest_Å": 2.42, "mean_Å": 2.67}, "N": {"count": 4, "shortest_Å": 2.0, "mean_Å": 2.11}, "Ti": {"count": 5, "shortest_Å": 2.9, "mean_Å": 3.09}}, "charge_e": 2.03, "volume_Å³": 12.3, "moment_μB": 0.0, "atoms_near": "N -0.78 0.01 -1.84; N -1.51 0.45 1.36; N 1.66 -1.30 -0.40; N 1.57 1.49 -0.39; B -1.38 -0.95 1.75; B 0.43 2.44 -0.60; Ti 1.07 -1.15 -2.44; Ti -1.59 2.33 1.04; Ti 3.01 0.14 -0.04; B 1.54 -0.20 2.61; Ti 0.84 -2.85 0.84; B -1.36 -0.68 -2.96; N 2.65 0.57 2.02; N 0.10 3.34 0.56; N 0.32 2.70 -2.05; Ti 1.99 2.48 1.28; N -0.80 -3.41 -0.27"}, "at_the_top": {"neighbours": {"B": {"count": 3, "shortest_Å": 2.32, "mean_Å": 2.73}, "N": {"count": 5, "shortest_Å": 2.05, "mean_Å": 2.3}, "Ti": {"count": 7, "shortest_Å": 3.01, "mean_Å": 3.37}}, "charge_e": 2.11, "volume_Å³": 12.5, "moment_μB": 0.0, "atoms_near": "N -1.01 0.62 -1.67; N -1.20 0.85 1.55; N 1.85 -1.05 -0.43; N 1.61 1.63 -0.23; B -1.21 -0.55 1.91; B 0.67 2.72 -0.50; N -0.50 -2.81 -0.18; Ti 1.54 -0.95 -2.41; B -1.13 -0.33 -2.78; Ti 1.31 -2.63 1.06; Ti 3.16 0.40 0.10; Ti -1.38 2.69 1.20; B 1.80 0.11 2.74; B 0.52 -3.14 -1.19; Ti -1.72 -2.67 1.37"}, "moving_most_across_the_top": "the guest", "at_the_end": {"neighbours": {"B": {"count": 3, "shortest_Å": 2.43, "mean_Å": 2.56}, "N": {"count": 5, "shortest_Å": 2.14, "mean_Å": 2.26}, "Ti": {"count": 9, "shortest_Å": 2.91, "mean_Å": 3.27}}, "charge_e": 2.06, "volume_Å³": 11.6, "moment_μB": 0.0}, "jump_Å": 2.48, "neighbours_left_behind": 6, "other_atoms_that_moved_over_1_Å": [], "band": [[0.0, 0.0], [0.2, 0.12], [0.4, 0.24], [0.8, 0.17], [1.2, 0.18], [1.6, 0.11], [2.1, -0.67], [2.4, -1.51], [2.5, -1.65]], "moved_with_spin": false, "rise_in_the_cell's_pressure_from_start_to_top_GPa": -0.31, "estimated_change_at_a_relaxed_volume_eV": {"barrier": 0.01}}}], "run_times": ["r²SCAN relaxations and elastic bands in our DFT code, for a hop into a vacancy, 4 runs (119 atoms): 24 to 37 s each on one H200.", "searches for lower electronic states, and single points in r²SCAN, PBEsol and RPBE, in our DFT code, 6 runs (119 to 120 atoms): 26 to 88 s each on one H200.", "a search for paths on the learned potential PET-MAD-S 1.6, 4 runs (119 atoms): 425 to 758 s each on 4 vCPUs (AMD EPYC, Intel Xeon).", "r²SCAN relaxations and elastic bands in our DFT code, for a hop into a vacancy, 4 runs (119 atoms): 25 to 34 s each on one H100.", "searches for lower electronic states, and single points in r²SCAN, PBEsol and RPBE, in our DFT code, 9 runs (119 to 120 atoms): 28 to 97 s each on one H100.", "r²SCAN relaxations in our DFT code, of a guest on the host's site, 4 runs (120 atoms): 107 to 217 s each on 8 vCPUs (AMD EPYC 9755, Intel Xeon).", "r²SCAN relaxation of an element's crystal in our DFT code, 2 runs (2 atoms): 12 s each on 8 vCPUs (AMD EPYC).", "PBEsol relaxation of an element's crystal in our DFT code, 2 runs (2 atoms): 8 s each on 8 vCPUs (AMD EPYC).", "RPBE relaxation of an element's crystal in our DFT code, 2 runs (2 atoms): 8 to 9 s each on 8 vCPUs (AMD EPYC)."]}